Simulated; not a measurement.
{"formula": "ScZrS2", "space_group": "R3m", "property": "optical response and colour of a metal", "method": {"name": "r²SCAN", "program": "dft", "known_error": "In our tests on 21 metals, its reflectance near 633 nm missed the measured one by 4 percentage points in the median, but by 19 to 28 in copper, TiN and AuAl₂, and in an earlier test by 38 in VN."}, "notes": ["The spectrum is that of independent particles, without local fields or spin–orbit coupling. The free electrons' damping isn't calculated, but taken as 0.1 eV. The transitions between bands are smeared by 0.1 eV, and their lifetimes, which would smooth peaks and dips, are left out.", "A reflectance is a flat surface's at normal incidence, and the colour is that of its mirror reflection in daylight. They and ε are means over polarisations. The film is free-standing and has that mean ε, and the sunlight is AM1.5G. The sphere is far smaller than the wavelength, and a value for a range is a mean over photon energy.", "The lowest plasmon is taken as the first energy at which ε₁ rises through zero with an ε₂ under 2, or under 5 if that zero is sharp. The strongest peak of energy loss can lie far higher. Over 8 eV ε₁ often grazes zero, so the plasmon can be many eV wide, and another zero could have counted. Its energy hasn't been tested against measurement."], "structure": {"cell": {"a": 3.55, "c": 19.591}, "sites": [["Sc", "3a", 0, 0, 0], ["Zr", "3a", 0, 0, 0.1704], ["S", "3a", 0, 0, 0.4161], ["S", "3a", 0, 0, 0.5867]], "relaxed_in": "r²SCAN", "starting_structure": "a calculated one from the Alexandria database"}, "values": {"unscreened_plasma_energy_of_free_electrons_eV": 3.55, "least_unscreened_plasma_energy_over_polarisations_eV": 3.18, "polarisation_of_plasmon_and_onset": "along c", "lowest_plasmon_eV": 20.0, "interband_onset_eV": null, "reflectance_percent": {"450 nm": 45, "550 nm": 51, "633 nm": 62, "650 nm": 62}, "permittivity_at_633_nm": {"ε1": -8.2, "ε2": 15}, "interband_ε2": {"0.5 eV": 24, "0.75 eV": 39, "1 eV": 31, "1.25 eV": 26, "1.5 eV": 24, "2 eV": 13, "3 eV": 5.0, "5 eV": 5.2}, "plasmonic_quality_−ε1/ε2_at_633_nm": 0.56, "colour_CIELAB": {"L*": 78, "a*": 6, "b*": 9, "C*": 10}, "sunlight_absorbed_by_an_opaque_piece_percent": 44, "daylight_through_a_10_nm_film_percent": 39, "width_of_hyperbolic_range_eV": 0.0, "absorption_of_a_small_sphere_in_water_um2_per_um3": {"400 to 700 nm": 31, "700 to 1350 nm": 5.6}, "mean_interband_ε2_from_800_to_2500_nm": 30}, "ground_state": {"method": "r²SCAN", "program": "dft", "energy_above_hull_meV_per_atom": 104, "magnetic_order": "none"}, "notes_on_the_results": {"notes": ["The free electrons' plasma energy is 3.55 eV (3.2 across c and 4.2 along c). The plasmon is given for light polarised along c, where the crystal conducts best. That polarisation's ε₁ first rises through zero at 1.10 eV, but with an ε₂ of 20 that is too damped to count as a plasmon. The lowest zero that is sharp, or has little loss, is the plasmon at 20.00 eV.", "Up to 8 eV, the mean ε₂ of the transitions between bands has local peaks of 38 at 0.8 eV and 9.1 at 7.2 eV. For light polarised along c, the ε₂ of the transitions between bands is already over 1 at 0.3 eV, the lowest energy that is looked at, so no onset is given. A clear window, in which it stays under 1 just above the plasmon, is looked for only where the plasmon lies under 5 eV.", "Between 0.5 and 5 eV, a small sphere of it in water absorbs with its most prominent peak at 2.91 eV, where its cross-section for each volume is 51 μm² per μm³ and ε is −1.7 + 3.6i for the polarisation that absorbs most. The sphere's plasmon needs ε₁ near −3.5 and a small ε₂.", "From 0.46 eV to 1.07 eV, ε₁ is negative for one polarisation and positive for another, and that is the widest of several such stretches. But to count as hyperbolic it has to be larger in size than ε₂ in both, and no such range is 0.05 eV wide. Within that stretch it comes nearest at 0.56 eV, where ε is 17 + 41i across c and −29 + 26i along c."]}, "run_times": {"this_property": ["r²SCAN single point with independent-particle optics (4 atoms, 864 k-points, 51 bands, k·p interpolation between the k-points): 37 s on 4 vCPUs (Intel Xeon)."]}}